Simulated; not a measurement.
{"formula": "Y2MgGa2", "space_group": "P4/mbm", "property": "optical response and colour of a metal", "method": {"name": "r²SCAN", "program": "dft", "known_error": "In our tests on 21 metals, its reflectance near 633 nm missed the measured one by 4 percentage points in the median, but by 19 to 28 in copper, TiN and AuAl₂, and in an earlier test by 38 in VN."}, "notes": ["The spectrum is that of independent particles, without local fields or spin–orbit coupling. The free electrons' damping isn't calculated, but taken as 0.1 eV. The transitions between bands are smeared by 0.1 eV, and their lifetimes, which would smooth peaks and dips, are left out.", "A reflectance is a flat surface's at normal incidence, and the colour is that of its mirror reflection in daylight. They and ε are means over polarisations. The film is free-standing and has that mean ε, and the sunlight is AM1.5G. The sphere is far smaller than the wavelength, and a value for a range is a mean over photon energy. The dip is the lowest clear local minimum from 390 to 750 nm, and its place is only rough.", "The lowest plasmon is taken as the first energy at which ε₁ rises through zero with an ε₂ under 2, or under 5 if that zero is sharp. The strongest peak of energy loss can lie far higher. Over 8 eV ε₁ often grazes zero, so the plasmon can be many eV wide, and another zero could have counted. Its energy hasn't been tested against measurement."], "structure": {"cell": {"a": 7.407, "c": 4.252}, "sites": [["Y", "4g", 0.1743, 0.6743, 0], ["Mg", "2b", 0, 0, 0.5], ["Ga", "4h", 0.3775, 0.8775, 0.5]], "relaxed_in": "r²SCAN", "starting_structure": "a calculated one from the Materials Project"}, "values": {"unscreened_plasma_energy_of_free_electrons_eV": 3.24, "least_unscreened_plasma_energy_over_polarisations_eV": 2.88, "polarisation_of_plasmon_and_onset": "along c", "lowest_plasmon_eV": 13.3, "interband_onset_eV": null, "reflectance_percent": {"450 nm": 46, "550 nm": 48, "633 nm": 44, "650 nm": 43}, "permittivity_at_633_nm": {"ε1": 3.4, "ε2": 16}, "dip_in_reflectance": {"wavelength_nm": 680, "reflectance_percent": 42}, "interband_ε2": {"0.5 eV": 76, "0.75 eV": 47, "1 eV": 28, "1.25 eV": 19, "1.5 eV": 10, "2 eV": 16, "3 eV": 9.8, "5 eV": 7.0}, "colour_CIELAB": {"L*": 74, "a*": -3, "b*": 1, "C*": 3}, "sunlight_absorbed_by_an_opaque_piece_percent": 45, "daylight_through_a_10_nm_film_percent": 30, "width_of_hyperbolic_range_eV": 0.0, "absorption_of_a_small_sphere_in_water_um2_per_um3": {"400 to 700 nm": 19, "700 to 1350 nm": 9.3}, "mean_interband_ε2_from_800_to_2500_nm": 33}, "ground_state": {"method": "r²SCAN", "program": "dft", "energy_above_hull_meV_per_atom": 18, "magnetic_order": "none"}, "notes_on_the_results": {"notes": ["The free electrons' plasma energy is 3.24 eV (2.9 across c and 3.9 along c). The plasmon is given for light polarised along c, where the crystal conducts best. That polarisation's ε₁ first rises through zero at 1.85 eV, but with an ε₂ of 5.9 that is too damped to count as a plasmon. The lowest zero that is sharp, or has little loss, is the plasmon at 13.30 eV.", "Up to 8 eV, the mean ε₂ of the transitions between bands has a local peak of 16 at 2.1 eV. For light polarised along c, the ε₂ of the transitions between bands is already over 1 at 0.3 eV, the lowest energy that is looked at, so no onset is given. A clear window, in which it stays under 1 just above the plasmon, is looked for only where the plasmon lies under 5 eV.", "At 633 nm, by axis, ε is 4.5 + 20i across c and 1.3 + 6.3i along c. Depending on the polarisation, it reflects 51% across c and 31% along c, a contrast of 20 points.", "Between 0.5 and 5 eV, a small sphere of it in water absorbs with its most prominent peak at 1.68 eV, where its cross-section for each volume is 18 μm² per μm³ and ε is −3.5 + 5.7i for the polarisation that absorbs most. By 5 eV that cross-section has risen further, to 73. The sphere's plasmon needs ε₁ near −3.5 and a small ε₂.", "From 2.08 eV to 3.26 eV, ε₁ is negative for one polarisation and positive for another, and that is the widest of several such stretches. But to count as hyperbolic it has to be larger in size than ε₂ in both, and no such range is 0.05 eV wide. Within that stretch it comes nearest at 2.64 eV, where ε is −4.5 + 11i across c and 6.5 + 9.1i along c."]}, "run_times": {"this_property": ["r²SCAN single point with independent-particle optics (10 atoms, 250 k-points, 146 bands, k·p interpolation between the k-points): 95 s on 4 vCPUs (AMD EPYC)."]}}